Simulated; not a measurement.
{"material": "amorphous SiO₂/largely crystalline HfO₂ with an oxide layer of 75% Tb and 25% Ti", "family": "dipole layers between amorphous silica and largely crystalline hafnia", "design": {"dopant": "Ti", "codopant": "Tb", "share": 75}, "added_cations_1e14_per_cm2": {"Tb": 5.44, "Ti": 1.81}, "method": "Learned potentials made this structure. NEP89 quenched the two films, and PET-MAD relaxed them, and then, with every mass set to 25 u, melted the middle of the stack at 5000 K, held it at 3200 K for 4.5 ps, cooled it to 1400 K in 9 ps and then to 100 K, and relaxed it. r²SCAN in our DFT code at 500 eV (PAW, Γ point, dipole correction) then relaxed it for up to 12 steps, towards 0.12 eV/Å. Atoms tagged 0 stayed where the potentials put them, and those tagged 2 moved as one body. The undoped stacks' and crystalline oxides' values were calculated beforehand in our DFT code, with the same PAW files. A threshold shift is the vacuum step of a blank, which is the same stack with a layer of HfO₂, less this stack's. The learned potential is poor for open 4f shells, so it melted Y in place of Tb, and only the DFT relaxation tells the two apart. There Tb is trivalent, with its 4f electrons held in the core, so their levels are left out of the gap.", "check_against_measurements": "This method missed its check: for six elements, differences between mean shifts were 0.32 V off, where 0.25 was allowed and predicting no change gives 0.44. That supports a large change's direction, and not its size. The other quantities are unchecked. No measured shift was compared for Tb. Measured with Ti alone, in other stacks: about +0.25 V for 1 nm of its oxide (Maeng et al., Applied Physics Letters 96, 082905, 2010).", "limits": "There is no silicon channel, gate metal or fixed charge, and the layer was put at the interface by hand. The potentials have no explicit long-range electrostatics. PET-MAD's energies favour large dipoles more than r²SCAN's do, so it probably exaggerates differences between layers. The slab's free faces can set its gap. The melt's height is fixed by an assumed volume for each oxide, which the added thickness mostly repeats.", "note": "This is one small glass. Its step scatters from glass to glass by 0.6 to 1.2 V, depending on the layer, so only the mean of many is a prediction. A state's shares are as our DFT code divides it among the atoms, and another division would give other shares.", "caution": "Some of these results are doubtful; see the notes after them.", "zero_of_the_shifts": "The blank only adds HfO₂ to HfO₂, which should shift nothing, yet its vacuum step lies 0.26 ± 0.05 V from that of the stack with no layer, for an unknown cause. So the zero of these shifts is unsure by about that much, and those from the blank were mostly more negative than the measured ones. This layer's mean shift is negative from the blank and positive from the stack with no layer, so the calculation doesn't show which way it moves a threshold.", "threshold_shift_of_all_cells_V": {"mean": -0.257, "standard_error": 0.068, "cells": 128, "mean_from_the_stack_with_no_layer": 0.008}, "r2SCAN": {"vacuum_step_hafnia_less_silica_eV": -1.663, "slab_gap_eV": 3.221, "highest_filled_state_shares": {"Si": 0.02, "O": 0.94, "Hf": 0.01, "Tb": 0.02, "Ti": 0.0}, "lowest_empty_state_shares": {"Si": 0.0, "O": 0.2, "Hf": 0.03, "Tb": 0.0, "Ti": 0.75}, "threshold_shift_V": 0.244, "largest_force_left_eV_per_angstrom": 0.063, "dopants": {"Tb": {"effective_coordination_number": 5.89, "oxygen_bond_angstrom": 2.305, "share_of_its_oxygens_on_Si": 0.45, "share_of_its_oxygens_on_Hf": 0.52}, "Ti": {"effective_coordination_number": 4.55, "oxygen_bond_angstrom": 1.907, "share_of_its_oxygens_on_Si": 0.27, "share_of_its_oxygens_on_Hf": 0.64}}, "Si_O_Si_bridges": 42, "oxygens_on_one_Si": 12, "O_O_bonds": 0}, "structure_from_the_learned_potentials": {"cell_angstrom": [10.5, 10.5, 29.0], "elements": "Si O O Si Si Si Si O O Si Si O Si O O O O O O Si O O Si O O O O Si O Si O Si O O O O O O Si O O O Si O Si O Si Si O Si O Si Si O O Si O O O O O O O Si O Si O O O O O O O O O Hf Hf Hf O O O Hf O Hf O Hf O Hf Hf Hf O O O Hf O O Hf Hf O O Hf Hf O O O Hf O O Hf O O Hf O O O O O Hf Hf O O Hf O O Hf O O Hf Hf O O O O O O O O O O O Hf O O O O O O Tb O O O Tb O O O O O Ti O Ti Tb Tb O Tb Tb", "tags": "000110000011010101110110011001011111011101001111100011011110010010101010121212222212222122112112112121211122111211212122112212222111211211211122111111111111111111111", "positions_angstrom": [[0.76, 0.581, 5.876], [4.452, 4.374, 8.042], [8.65, 3.185, 6.765], [1.602, 4.954, 12.196], [9.789, 5.509, 10.093], [4.683, 7.5, 6.575], [5.706, 1.906, 5.968], [0.191, 9.733, 6.583], [2.17, 0.05, 5.223], [8.631, 1.666, 6.176], [7.07, 6.701, 10.698], [4.23, 7.765, 10.501], [9.533, 9.768, 7.725], [10.337, 8.0, 11.576], [4.379, 6.017, 5.962], [0.566, 5.014, 10.942], [1.183, 1.844, 6.801], [9.501, 8.572, 16.509], [8.461, 5.864, 11.005], [6.178, 9.678, 11.057], [5.341, 3.475, 5.704], [5.675, 10.125, 9.534], [4.509, 5.043, 11.773], [3.704, 10.429, 7.478], [3.813, 7.754, 7.931], [0.158, 0.192, 14.356], [10.168, 6.886, 9.297], [9.352, 4.511, 7.369], [2.787, 3.875, 6.065], [0.121, 7.424, 13.102], [4.206, 8.718, 5.585], [7.856, 3.231, 15.05], [10.193, 9.585, 9.239], [9.403, 7.355, 14.097], [5.171, 9.434, 12.38], [4.88, 4.261, 13.125], [7.197, 1.58, 5.426], [7.088, 8.293, 11.081], [3.272, 4.342, 9.131], [5.837, 5.87, 11.388], [8.646, 0.603, 7.418], [3.871, 1.397, 9.682], [1.56, 3.396, 7.012], [2.054, 3.38, 8.558], [3.194, 7.405, 9.364], [5.0, 9.126, 16.08], [0.234, 8.243, 10.001], [1.443, 10.16, 13.598], [1.857, 8.239, 9.862], [7.62, 7.162, 7.724], [9.89, 1.242, 5.183], [4.726, 0.668, 8.508], [5.0, 3.08, 14.227], [5.247, 1.76, 13.216], [8.622, 8.436, 7.721], [6.832, 1.132, 13.164], [6.955, 6.671, 9.098], [2.023, 3.444, 12.437], [8.265, 4.803, 15.329], [9.582, 4.357, 8.965], [0.354, 4.46, 6.734], [6.971, 10.461, 14.32], [4.675, 0.869, 5.249], [4.265, 4.461, 6.418], [7.023, 0.48, 11.677], [3.661, 10.243, 5.853], [2.706, 5.846, 9.283], [8.454, 5.859, 7.14], [0.863, 5.963, 13.234], [5.608, 1.663, 7.585], [7.784, 2.43, 13.521], [6.298, 7.531, 6.837], [1.979, 10.022, 18.538], [6.509, 1.654, 23.815], [7.534, 8.64, 19.736], [5.071, 1.653, 22.289], [3.452, 3.437, 19.743], [10.326, 5.148, 22.285], [6.183, 10.402, 22.002], [8.954, 5.147, 23.753], [3.657, 6.908, 21.81], [10.321, 1.652, 22.286], [7.239, 3.287, 18.12], [5.069, 8.654, 22.295], [3.655, 10.406, 21.807], [7.656, 10.401, 23.387], [8.916, 3.392, 21.802], [3.467, 6.796, 19.743], [7.659, 6.9, 23.387], [7.66, 3.397, 23.385], [3.628, 2.832, 15.028], [10.078, 8.663, 19.852], [3.698, 8.658, 23.767], [0.86, 5.22, 18.564], [7.53, 1.608, 19.984], [8.909, 6.902, 21.803], [3.464, 0.056, 19.742], [8.721, 10.411, 19.577], [1.257, 8.653, 23.814], [2.279, 1.734, 19.893], [2.406, 6.902, 23.392], [8.639, 3.429, 19.661], [6.192, 3.401, 21.994], [7.322, 0.086, 17.904], [7.323, 6.896, 17.646], [0.854, 1.756, 18.39], [0.943, 3.4, 21.994], [6.515, 5.149, 23.815], [0.519, 8.597, 17.908], [10.135, 3.453, 18.297], [10.042, 0.16, 17.922], [2.408, 3.4, 23.388], [4.488, 5.08, 16.214], [10.062, 5.242, 20.167], [0.936, 6.902, 22.001], [2.29, 5.114, 20.088], [0.934, 10.403, 22.001], [8.615, 6.887, 19.539], [2.404, 10.404, 23.391], [8.95, 8.652, 23.758], [2.103, 3.605, 18.203], [6.159, 1.667, 18.514], [3.699, 1.653, 23.763], [3.664, 3.399, 21.806], [3.435, 6.905, 16.094], [6.184, 6.903, 22.004], [1.263, 5.15, 23.814], [10.32, 8.653, 22.287], [5.075, 5.15, 22.29], [9.898, 6.539, 17.85], [6.97, 7.692, 15.029], [1.728, 7.172, 18.852], [8.906, 10.403, 21.8], [4.803, 5.16, 20.006], [4.548, 3.184, 17.979], [6.51, 8.652, 23.817], [10.045, 1.574, 20.15], [4.844, 1.711, 20.172], [1.257, 1.656, 23.816], [4.635, 0.201, 18.115], [8.594, 6.807, 15.877], [2.063, 8.359, 16.469], [3.703, 5.151, 23.759], [8.949, 1.647, 23.76], [3.077, 5.842, 12.054], [1.956, 1.693, 16.737], [2.916, 10.28, 14.275], [3.305, 8.307, 12.352], [7.562, 5.209, 19.746], [6.202, 3.189, 15.301], [1.873, 0.046, 12.055], [3.206, 1.746, 11.68], [4.216, 7.509, 14.249], [4.425, 7.018, 17.924], [8.646, 2.198, 15.957], [4.016, 3.979, 10.581], [2.058, 5.405, 16.531], [5.726, 8.782, 14.473], [1.32, 8.461, 13.533], [3.198, 3.786, 16.578], [8.982, 0.122, 15.725], [5.997, 8.736, 18.133], [4.468, 8.675, 20.068], [6.018, 5.084, 17.985], [3.076, 10.404, 16.397]]}, "structure_after_r2SCAN": {"cell_angstrom": [10.5, 10.5, 29.0], "elements": "Si O O Si Si Si Si O O Si Si O Si O O O O O O Si O O Si O O O O Si O Si O Si O O O O O O Si O O O Si O Si O Si Si O Si O Si Si O O Si O O O O O O O Si O Si O O O O O O O O O Hf Hf Hf O O O Hf O Hf O Hf O Hf Hf Hf O O O Hf O O Hf Hf O O Hf Hf O O O Hf O O Hf O O Hf O O O O O Hf Hf O O Hf O O Hf O O Hf Hf O O O O O O O O O O O Hf O O O O O O Tb O O O Tb O O O O O Ti O Ti Tb Tb O Tb Tb", "tags": "000110000011010101110110011001011111011101001111100011011110010010101010121212222212222122112112112121211122111211212122112212222111211211211122111111111111111111111", "positions_angstrom": [[0.76, 0.581, 5.876], [4.452, 4.374, 8.042], [8.65, 3.185, 6.765], [1.59, 5.088, 12.187], [9.788, 5.55, 10.058], [4.683, 7.5, 6.575], [5.706, 1.906, 5.968], [0.191, 9.733, 6.583], [2.17, 0.05, 5.223], [8.631, 1.666, 6.176], [7.076, 6.792, 10.698], [4.273, 7.677, 10.432], [9.533, 9.768, 7.725], [10.323, 8.067, 11.457], [4.379, 6.017, 5.962], [0.539, 5.088, 10.954], [1.183, 1.844, 6.801], [9.325, 9.004, 16.16], [8.482, 5.968, 10.977], [6.21, 9.816, 10.904], [5.341, 3.475, 5.704], [5.714, 10.09, 9.371], [4.476, 5.19, 11.718], [3.704, 10.429, 7.478], [3.813, 7.754, 7.931], [-0.046, 0.459, 13.91], [10.222, 6.894, 9.22], [9.352, 4.511, 7.369], [2.787, 3.875, 6.065], [0.106, 7.585, 12.988], [4.206, 8.718, 5.585], [7.816, 3.579, 14.771], [10.232, 9.614, 9.199], [9.318, 7.568, 13.876], [5.084, 9.707, 12.134], [4.798, 4.492, 13.126], [7.197, 1.58, 5.426], [7.068, 8.402, 11.072], [3.263, 4.344, 9.116], [5.873, 5.933, 11.387], [8.646, 0.603, 7.418], [3.919, 1.376, 9.717], [1.56, 3.396, 7.012], [2.054, 3.38, 8.558], [3.198, 7.347, 9.322], [4.899, 9.834, 15.596], [0.268, 8.262, 9.915], [1.215, 10.386, 13.162], [1.904, 8.235, 9.852], [7.62, 7.162, 7.724], [9.89, 1.242, 5.183], [4.726, 0.668, 8.508], [4.975, 3.225, 14.085], [5.234, 2.002, 12.962], [8.622, 8.436, 7.721], [6.82, 1.435, 12.843], [6.952, 6.723, 9.105], [2.008, 3.588, 12.493], [8.051, 5.182, 15.022], [9.582, 4.357, 8.965], [0.354, 4.46, 6.734], [6.964, 10.764, 13.973], [4.675, 0.869, 5.249], [4.265, 4.461, 6.418], [7.022, 0.687, 11.403], [3.661, 10.243, 5.853], [2.642, 5.83, 9.208], [8.454, 5.859, 7.14], [0.888, 6.161, 13.206], [5.608, 1.663, 7.585], [7.727, 2.754, 13.231], [6.298, 7.531, 6.837], [1.769, 10.589, 18.054], [6.289, 2.151, 23.364], [7.318, 9.137, 19.299], [4.851, 2.15, 21.839], [3.25, 3.908, 19.32], [10.106, 5.646, 21.834], [5.963, 10.899, 21.552], [8.734, 5.644, 23.303], [3.437, 7.406, 21.359], [10.101, 2.15, 21.836], [7.048, 3.76, 17.691], [4.848, 9.152, 21.844], [3.435, 10.903, 21.356], [7.436, 10.899, 22.937], [8.695, 3.89, 21.351], [3.268, 7.272, 19.29], [7.439, 7.398, 22.937], [7.439, 3.895, 22.935], [3.679, 2.808, 14.929], [9.877, 9.144, 19.438], [3.478, 9.155, 23.316], [0.654, 5.684, 18.136], [7.306, 2.069, 19.539], [8.689, 7.4, 21.352], [3.264, 0.55, 19.287], [8.494, 10.873, 19.138], [1.037, 9.15, 23.364], [2.07, 2.212, 19.47], [2.186, 7.4, 22.941], [8.419, 3.91, 19.231], [5.972, 3.898, 21.543], [7.129, 0.562, 17.441], [7.109, 7.336, 17.324], [0.619, 2.224, 17.987], [0.722, 3.898, 21.544], [6.294, 5.646, 23.364], [0.358, 9.107, 17.497], [9.935, 3.942, 17.901], [9.838, 0.616, 17.522], [2.188, 3.898, 22.938], [4.14, 5.394, 15.748], [9.84, 5.74, 19.74], [0.715, 7.4, 21.551], [2.088, 5.601, 19.647], [0.713, 10.901, 21.55], [8.382, 7.344, 19.13], [2.184, 10.901, 22.94], [8.73, 9.15, 23.307], [1.892, 4.053, 17.818], [5.963, 2.136, 18.049], [3.479, 2.15, 23.313], [3.444, 3.896, 21.355], [3.082, 7.25, 15.703], [5.964, 7.401, 21.553], [1.042, 5.647, 23.364], [10.1, 9.151, 21.836], [4.855, 5.647, 21.84], [9.66, 6.952, 17.44], [6.799, 8.082, 14.806], [1.527, 7.66, 18.414], [8.685, 10.901, 21.35], [4.595, 5.647, 19.538], [4.321, 3.605, 17.565], [6.29, 9.149, 23.367], [9.824, 2.068, 19.708], [4.638, 2.188, 19.731], [1.037, 2.153, 23.365], [4.42, 0.703, 17.669], [8.435, 7.173, 15.612], [1.909, 8.88, 16.064], [3.483, 5.649, 23.309], [8.729, 2.145, 23.31], [3.032, 5.98, 11.965], [1.661, 2.268, 16.261], [2.707, 10.839, 13.704], [3.18, 8.566, 12.036], [7.33, 5.667, 19.343], [6.192, 3.338, 15.14], [1.604, 0.078, 11.588], [3.087, 1.783, 11.683], [4.047, 7.919, 14.002], [4.19, 7.453, 17.422], [8.758, 2.642, 15.626], [4.001, 4.061, 10.576], [1.71, 5.803, 16.144], [5.598, 9.165, 14.131], [1.25, 8.7, 13.386], [2.896, 4.068, 16.189], [8.811, 0.513, 15.334], [5.792, 9.206, 17.641], [4.249, 9.155, 19.588], [5.774, 5.528, 17.521], [2.909, 11.006, 15.886]]}, "notes_on_the_results": {"known_limit": "Where our DFT code holds a lanthanide's 4f shell in the core, it uses pslibrary's PAW files with an added f projector. That projector was set by agreement with VASP, so a repeat in VASP isn't wholly independent. "}, "run_times": ["melt and quench of 2 cells with the learned potential PET-MAD, 64 runs (165 atoms): 2,053 to 5,616 s each on 4 vCPUs (AMD EPYC, Intel Xeon).", "r²SCAN relaxation in our DFT code, 128 runs (165 atoms): 130 to 933 s each on 16 vCPUs (AMD EPYC, Intel Xeon).", "HSE06 single point in our DFT code, 4 runs (165 atoms): 661 to 766 s each on 16 vCPUs (AMD EPYC)."]}